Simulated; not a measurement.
{"material": "Bi(0001) on BAs(110) (zinc blende structure)", "family": "metal films on covalent crystals", "design": {"metal": "Bi(0001)", "substrate": "BAs(110)"}, "interface": "Bi(0001) on BAs(110) (zinc blende structure)", "metal_structure": "α-arsenic", "model": "A clean film on a clean face, at 0 K. It is strained to a common cell with at least six of its atoms to a layer, and never to a smaller one or a multiple of that, even where the two lattices match, so it usually meets the face at many different sites. The work of adhesion is the work to part them, or twice the metal's surface energy if that is less. The contact angle follows from it by the Young–Dupré equation.", "method": "r²SCAN+rVV10 with PAW at 450 eV, in the DFT code. The learned potential PET-MAD searched for the face's reconstruction and the film's placing, and DFT relaxed the lowest that it found, with the ceramic's lower half held and the film's outer layers rigid. There is no dipole correction. The metal's surface energy is for the film's own strain, by r²SCAN+rVV10, with its own PAW datasets and a smooth cutoff centred on 330 eV. The crystal was strained in the plane as the film is, and its planes' spacing was relaxed. A slab of eight such planes, with one cell in the plane and so no room to reconstruct, was relaxed along its normal, and counted from that crystal. Left free, its planes had moved sideways by under 0.5 Å. With no strain that method gives 0.31 J/m², against 0.31 at 450 eV in the DFT code. Each material's crystal, the ceramic's surface energy and an insulator's band edges were calculated once beforehand, and aren't among this design's timed runs. The crystals and edges are from the DFT code, and a surface energy whose method isn't given above is from the DFT code.", "check_against_measurements": {"summary": "This method failed its check. The work of adhesion was compared with published wetting, mostly read at second hand. Nearly all is of liquid drops, whose works were divided by 0.78, the median ratio of the liquids' measured tensions to the calculated surface energies. On 27 pairs, changes were 0.65 J/m² off, where 0.45 was allowed and predicting none gives 0.61, and the values were 0.7 J/m² too high on average, perhaps because the measured faces were oxidised. Changes of metal on one crystal were 0.44 off, against 0.70, and changes of crystal 0.92, against 0.36. The angle was not scored, and the height and the barrier are unchecked. Only six of the listed crystals were compared, and no film of Sb, Bi or a compound.", "properties": {}}, "warnings": ["There is no spin–orbit coupling, which weakens the bonds of metallic bismuth, and lowers the conduction edge of a compound of lead or bismuth."], "caution": "Some of these results are doubtful; see the notes after them.", "work_of_adhesion_J_per_m2": 0.48, "work_to_part_J_per_m2": 0.48, "work_to_part_before_sides_relax_J_per_m2": 1.27, "work_to_part_by_PET_MAD_J_per_m2": 0.31, "given_back_as_sides_relax_J_per_m2": {"film": 0.34, "ceramic": 0.45}, "contact_angle_degrees": 67, "metal_surface_energy_J_per_m2": 0.35, "ceramic_surface_energy_mean_of_both_faces_J_per_m2": 1.72, "first_layer_above_highest_ceramic_atom_angstrom": 2.23, "first_layer_to_nearest_ceramic_atom": {"Bi–As": {"least_angstrom": 2.8, "mean_angstrom": 3.08, "film_atoms": 6, "film_atoms_near_the_least": 4, "near_means_within_angstrom": 0.35}, "Bi–B": {"least_angstrom": 2.47, "mean_angstrom": 3.12, "film_atoms": 6, "film_atoms_near_the_least": 3, "near_means_within_angstrom": 0.35}}, "in_the_top_angstrom_of_a_cell_of_the_bare_face": "1 As and 1 B", "area_angstrom2": 112.8, "film_principal_strains": [0.0562, 0.0061], "angle_as_laid_between_film_shortest_in_plane_bond_and_face_shortest_repeat_degrees": 31.2, "k_mesh": [5, 1, 1], "electron_barrier_with_HSE06_edges_eV": 1.29, "ceramic_HSE06_gap_on_its_mesh_eV": 1.84, "barrier_range_over_the_middle_atoms_eV": 0.23, "barrier_definition": "The bulk's HSE06 conduction edge, lined up on the electrostatic potential at the slab's middle atoms, less the slab's r²SCAN+rVV10 Fermi level. The range is the span of those atoms' line-ups. That span is between single sites of a thin, relaxed slab, and isn't the mean's error. In 173 test designs the innermost atoms alone moved the mean by at most about 0.25 eV.", "bulk_HSE06_and_r2SCAN_edges_seconds_on_16_CPUs": 22, "crystals": ["Bi is indexed in R-3m, with a = 4.521 Å, c = 12.034 Å, as DFT relaxed it. It started from the Crystallography Open Database's entry 9009658, which PET-MAD relaxed first."], "structure_relaxed_by_PET_MAD": {"cell_angstrom": [[0.0, 4.775, 0.0], [-23.633, 0.0, 0.0], [0.0, 0.0, 30.122]], "elements": ["As", "As", "As", "As", "As", "As", "As", "B", "B", "B", "B", "B", "B", "B", "As", "As", "As", "As", "As", "As", "As", "B", "B", "B", "B", "B", "B", "B", "As", "As", "As", "As", "As", "As", "As", "B", "B", "B", "B", "B", "B", "B", "As", "As", "As", "As", "As", "As", "As", "B", "B", "B", "B", "B", "B", "B", "As", "As", "As", "As", "As", "As", "As", "B", "B", "B", "B", "B", "B", "B", "Bi", "Bi", "Bi", "Bi", "Bi", "Bi", "Bi", "Bi", "Bi", "Bi", "Bi", "Bi", "Bi", "Bi", "Bi", "Bi", "Bi", "Bi", "Bi", "Bi", "Bi", "Bi", "Bi", "Bi", "Bi", "Bi", "Bi", "Bi", "Bi", "Bi", "Bi", "Bi", "Bi", "Bi", "Bi", "Bi"], "positions_angstrom": [[-16.878, 4.579, 5.5], [-13.502, 4.579, 5.5], [-10.126, 4.579, 5.5], [-6.75, 4.579, 5.5], [-3.374, 4.579, 5.5], [-23.63, 4.579, 5.5], [-20.254, 4.579, 5.5], [-18.566, 3.619, 6.238], [-15.19, 3.619, 6.238], [-11.814, 3.619, 6.238], [-8.438, 3.619, 6.238], [-5.061, 3.619, 6.238], [-1.685, 3.619, 6.238], [-21.942, 3.619, 6.238], [-20.255, 1.242, 7.475], [-16.879, 1.242, 7.475], [-13.503, 1.242, 7.475], [-10.127, 1.242, 7.475], [-6.751, 1.242, 7.475], [-3.375, 1.242, 7.475], [-23.631, 1.242, 7.475], [-18.567, 2.405, 7.365], [-15.191, 2.405, 7.365], [-11.815, 2.405, 7.365], [-8.439, 2.405, 7.365], [-5.063, 2.405, 7.365], [-1.687, 2.405, 7.365], [-21.943, 2.405, 7.365], [-18.569, 3.581, 9.118], [-15.192, 3.581, 9.118], [-11.816, 3.581, 9.118], [-8.44, 3.581, 9.118], [-5.064, 3.581, 9.118], [-1.688, 3.581, 9.118], [-21.945, 3.581, 9.118], [-20.257, 0.0, 9.118], [-16.881, 0.0, 9.118], [-13.504, 0.0, 9.118], [-10.128, 0.0, 9.118], [-6.752, 0.0, 9.118], [-3.376, 0.0, 9.118], [0.0, 0.0, 9.118], [-20.248, 1.18, 10.808], [-16.884, 1.178, 10.823], [-13.51, 1.239, 10.827], [-10.133, 1.199, 10.845], [-6.763, 1.242, 10.813], [-3.369, 1.19, 10.84], [-23.631, 1.217, 10.835], [-18.568, 2.328, 10.724], [-15.221, 2.398, 10.868], [-11.81, 2.388, 10.815], [-8.461, 2.396, 10.829], [-5.051, 2.384, 10.839], [-1.693, 2.377, 10.813], [-21.917, 2.381, 10.863], [-18.583, 3.439, 12.405], [-15.22, 3.648, 12.61], [-11.831, 3.506, 12.587], [-8.448, 3.525, 12.611], [-5.073, 3.592, 12.566], [-1.679, 3.44, 12.613], [-21.908, 3.642, 12.592], [-20.152, 4.737, 12.443], [-16.997, 4.718, 12.464], [-13.479, 4.574, 12.202], [-10.151, 4.704, 12.451], [-6.784, 4.566, 12.167], [-3.325, 4.693, 12.445], [-23.674, 4.537, 12.213], [-33.903, 5.661, 14.82], [-30.034, 2.707, 15.126], [-26.425, 5.72, 14.717], [-21.967, 2.881, 15.299], [-18.602, 5.886, 14.196], [-38.153, 2.415, 15.122], [-35.345, 3.34, 16.25], [-31.45, 5.051, 16.622], [-27.369, 3.322, 16.496], [-23.714, 5.269, 16.203], [-18.834, 3.501, 16.434], [-39.531, 4.617, 16.672], [-36.525, 5.023, 18.998], [-32.586, 2.636, 18.998], [-28.648, 5.023, 18.998], [-24.709, 2.636, 18.998], [-20.77, 5.023, 18.998], [-16.831, 2.636, 18.998], [-33.899, 5.023, 20.611], [-29.96, 2.636, 20.611], [-26.022, 5.023, 20.611], [-22.083, 2.636, 20.611], [-18.144, 5.023, 20.611], [-37.838, 2.636, 20.611], [-35.212, 2.636, 23.009], [-31.273, 5.023, 23.009], [-27.335, 2.636, 23.009], [-23.396, 5.023, 23.009], [-19.457, 2.636, 23.009], [-39.151, 5.023, 23.009], [-36.525, 5.023, 24.622], [-32.586, 2.636, 24.622], [-28.648, 5.023, 24.622], [-24.709, 2.636, 24.622], [-20.77, 5.023, 24.622], [-16.831, 2.636, 24.622]]}, "structure_relaxed_by_DFT": {"cell_angstrom": [[0.0, 4.775, 0.0], [-23.633, 0.0, 0.0], [0.0, 0.0, 30.122]], "elements": ["As", "As", "As", "As", "As", "As", "As", "B", "B", "B", "B", "B", "B", "B", "As", "As", "As", "As", "As", "As", "As", "B", "B", "B", "B", "B", "B", "B", "As", "As", "As", "As", "As", "As", "As", "B", "B", "B", "B", "B", "B", "B", "As", "As", "As", "As", "As", "As", "As", "B", "B", "B", "B", "B", "B", "B", "As", "As", "As", "As", "As", "As", "As", "B", "B", "B", "B", "B", "B", "B", "Bi", "Bi", "Bi", "Bi", "Bi", "Bi", "Bi", "Bi", "Bi", "Bi", "Bi", "Bi", "Bi", "Bi", "Bi", "Bi", "Bi", "Bi", "Bi", "Bi", "Bi", "Bi", "Bi", "Bi", "Bi", "Bi", "Bi", "Bi", "Bi", "Bi", "Bi", "Bi", "Bi", "Bi", "Bi", "Bi"], "positions_angstrom": [[-16.878, 4.579, 5.5], [-13.502, 4.579, 5.5], [-10.126, 4.579, 5.5], [-6.75, 4.579, 5.5], [-3.374, 4.579, 5.5], [-23.63, 4.579, 5.5], [-20.254, 4.579, 5.5], [-18.566, 3.619, 6.238], [-15.19, 3.619, 6.238], [-11.814, 3.619, 6.238], [-8.438, 3.619, 6.238], [-5.061, 3.619, 6.238], [-1.685, 3.619, 6.238], [-21.942, 3.619, 6.238], [-20.255, 1.242, 7.475], [-16.879, 1.242, 7.475], [-13.503, 1.242, 7.475], [-10.127, 1.242, 7.475], [-6.751, 1.242, 7.475], [-3.375, 1.242, 7.475], [-23.631, 1.242, 7.475], [-18.567, 2.405, 7.365], [-15.191, 2.405, 7.365], [-11.815, 2.405, 7.365], [-8.439, 2.405, 7.365], [-5.063, 2.405, 7.365], [-1.687, 2.405, 7.365], [-21.943, 2.405, 7.365], [-18.569, 3.581, 9.118], [-15.192, 3.581, 9.118], [-11.816, 3.581, 9.118], [-8.44, 3.581, 9.118], [-5.064, 3.581, 9.118], [-1.688, 3.581, 9.118], [-21.945, 3.581, 9.118], [-20.257, 0.0, 9.118], [-16.881, 0.0, 9.118], [-13.504, 0.0, 9.118], [-10.128, 0.0, 9.118], [-6.752, 0.0, 9.118], [-3.376, 0.0, 9.118], [0.0, 0.0, 9.118], [-20.245, 1.17, 10.805], [-16.889, 1.174, 10.821], [-13.506, 1.238, 10.811], [-10.135, 1.176, 10.847], [-6.758, 1.229, 10.809], [-3.359, 1.177, 10.839], [-23.628, 1.218, 10.822], [-18.569, 2.328, 10.71], [-15.216, 2.395, 10.843], [-11.809, 2.382, 10.793], [-8.456, 2.383, 10.812], [-5.046, 2.37, 10.816], [-1.682, 2.376, 10.79], [-21.916, 2.382, 10.84], [-18.574, 3.448, 12.391], [-15.232, 3.637, 12.591], [-11.828, 3.473, 12.585], [-8.456, 3.497, 12.608], [-5.041, 3.55, 12.563], [-1.673, 3.429, 12.602], [-21.887, 3.644, 12.573], [-20.131, 4.766, 12.473], [-17.004, 4.725, 12.466], [-13.487, 4.542, 12.165], [-10.151, 4.682, 12.465], [-6.766, 4.514, 12.144], [-3.311, 4.685, 12.449], [-23.659, 4.522, 12.199], [-33.904, 5.636, 14.776], [-30.092, 2.581, 15.094], [-26.584, 5.61, 14.706], [-22.017, 2.734, 15.218], [-18.624, 5.9, 14.185], [-38.053, 2.302, 15.059], [-35.306, 3.31, 16.263], [-31.478, 4.929, 16.534], [-27.443, 3.233, 16.492], [-23.848, 5.116, 16.05], [-18.899, 3.554, 16.281], [-39.455, 4.529, 16.545], [-36.521, 4.996, 18.835], [-32.582, 2.609, 18.835], [-28.643, 4.996, 18.835], [-24.704, 2.609, 18.835], [-20.765, 4.996, 18.835], [-16.827, 2.609, 18.835], [-33.895, 4.996, 20.448], [-29.956, 2.609, 20.448], [-26.017, 4.996, 20.448], [-22.078, 2.609, 20.448], [-18.14, 4.996, 20.448], [-37.834, 2.609, 20.448], [-35.208, 2.609, 22.846], [-31.269, 4.996, 22.846], [-27.33, 2.609, 22.846], [-23.391, 4.996, 22.846], [-19.452, 2.609, 22.846], [-39.146, 4.996, 22.846], [-36.521, 4.996, 24.459], [-32.582, 2.609, 24.459], [-28.643, 4.996, 24.459], [-24.704, 2.609, 24.459], [-20.765, 4.996, 24.459], [-16.827, 2.609, 24.459]]}, "notes_on_the_results": {"warnings": ["To fit the cell, the film's area is enlarged by over 5%. The metal's surface energy is that strained film's. The comparison with measurements used unstrained ones, so it doesn't test this one.", "The work to part, the contact angle and any cap on the work of adhesion are the strained film's too. A thick film or a drop would shed the strain, and its values would need a less strained cell."]}, "run_times": ["search of a film's placings with PET-MAD (106 atoms): 49 s on 16 vCPUs (Intel Xeon).", "r²SCAN+rVV10 relaxation of a slab, 5 runs (36 to 106 atoms): 28 to 437 s each on 16 vCPUs (AMD EPYC, Intel Xeon).", "r²SCAN+rVV10 levels of a slab (106 atoms): 54 s on 16 vCPUs (AMD EPYC).", "r²SCAN+rVV10 relaxation of a metal's crystal and slab, 4 runs (2 atoms): 14 to 31 s each on 16 vCPUs (AMD EPYC, Intel Xeon)."]}